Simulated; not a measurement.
{"formula": "SrPb(OH)2Br2", "space_group": "Cm", "property": "relaxed structure and formation energy", "method": {"name": "r²SCAN", "program": "dft", "known_error": "On oxides and halides in our tests, it missed measured formation enthalpies by 0.07 eV per atom and volumes by 1% on average. Its competing phases and elements may have used any of our builds. Put on one zero, their energies agreed within 0.13 meV per atom in nine of ten, but about one magnetic run in fifty ended in another state."}, "notes": ["A learned potential took the relaxation's first steps, and DFT finished it. No distortion of lower symmetry was looked for, except any that an order of spins or orbitals brings, so the crystal may be unstable against one.", "The values with spin–orbit coupling rest on a further run, with no atom moved. All the others leave it out. In our tests on four compounds of Pb, formation energies lay 0.12 eV per atom below measured enthalpies on average without the coupling, and 0.03 below with it.", "The hull is built from a list of measured and predicted phases of these elements, in the same method. Most of those were relaxed by a learned potential and then loosely by DFT, which in a few left the potential's cell as it was.", "Without spin–orbit coupling, which lowers free atoms of Tl, Pb, Bi and Po, the cohesive energy is too high.", "The formation energy leaves out zero-point energy, which matters with so much hydrogen.", "A label such as O1 counts that element's sites, in the structure's order.", "Our list of phases has no other structure of this formula, so none was compared.", "The gap in r²SCAN is typically 20 to 30% too narrow, by our tests.", "With spin–orbit coupling a gap in r²SCAN is usually too narrow, so it needn't be nearer the real one than the gap without."], "structure": {"cell": {"a": 11.566, "b": 4.08, "c": 7.511, "beta": 118.02}, "sites": [["Sr", "2a", 0, 0, 0], ["Pb", "2a", 0.3495, 0, 0.4991], ["O", "2a", 0.3748, 0, 0.8259], ["O", "2a", 0.968, 0, 0.6447], ["H", "2a", 0.0389, 0, 0.6109], ["H", "2a", 0.2933, 0, 0.8321], ["Br", "2a", 0.5858, 0, 0.3902], ["Br", "2a", 0.7287, 0, 0.0396]], "relaxed_in": "r²SCAN", "before_relaxation": {"source": "a calculated one from the Open Quantum Materials Database", "space_group": "Cm", "cell": {"a": 11.525, "b": 4.068, "c": 7.459, "beta": 118.46}, "sites": [["Sr", "2a", 0, 0, 0], ["Pb", "2a", 0.3509, 0, 0.4904], ["O", "2a", 0.3738, 0, 0.8238], ["O", "2a", 0.9729, 0, 0.6448], ["H", "2a", 0.0461, 0, 0.6135], ["H", "2a", 0.289, 0, 0.8237], ["Br", "2a", 0.593, 0, 0.3932], ["Br", "2a", 0.7309, 0, 0.0431]]}}, "values": {"formation_energy_eV_per_atom": -1.695, "energy_above_hull_meV_per_atom": 0, "cohesive_energy_eV_per_atom": 3.9, "band_gap_eV": 3.69, "gap_is_direct": false, "least_direct_gap_eV": 3.71, "density_g_per_cm3": 5.19, "volume_Å3_per_atom": 19.56, "magnetic_order": "none", "formation_energy_with_spin_orbit_eV_per_atom": -1.657, "band_gap_with_spin_orbit_eV": 3.24, "least_direct_gap_with_spin_orbit_eV": 3.33, "dimensions_of_bonding": 3, "is_polar": true, "nearest_neighbours_Å": {"O–H": 0.97, "Pb–O": 2.33, "Sr–O": 2.49, "H–Br": 2.84}, "neighbours": {"Sr": "3 O (2 at 2.49 and 1 at 2.52 Å) and 5 Br (2 at 3.24, 1 at 3.29 and 2 at 3.32 Å) [SrO₃Br₅ square antiprism]", "Pb": "3 O (1 at 2.33 and 2 at 2.41 Å) and 3 Br (1 at 3.20 and 2 at 3.43 Å) [2 more Br at 3.67 Å]", "O1": "1 H at 0.97 Å, 1 Pb at 2.33 Å and 2 Sr at 2.49 Å", "O2": "1 H at 0.97 Å, 2 Pb at 2.41 Å and 1 Sr at 2.52 Å", "H1 and H2": "1 O at 0.97 Å, facing 2 Br at 2.84 to 2.87 Å (O–H···Br 122 to 125°)", "Br1": "2 H at 2.84 Å (bonded to other atoms), 3 Pb (1 at 3.20 and 2 at 3.43 Å) and 2 Sr at 3.32 Å", "Br2": "2 H at 2.87 Å (bonded to other atoms) and 3 Sr (2 at 3.24 and 1 at 3.29 Å)"}, "shortest_distances_of_other_pairs_Å": {"Sr–Pb": 3.9}, "lowest_mixture_of_other_formulas": [{"formula": "Pb(OH)Br", "space_group": "Pnma", "share_of_atoms": 0.5, "formation_energy_eV_per_atom": -1.179, "structure_is_from": "the Materials Project"}, {"formula": "Sr(OH)Br", "space_group": "C2/m", "share_of_atoms": 0.5, "formation_energy_eV_per_atom": -2.203, "structure_is_from": "the Materials Project"}], "energy_above_that_mixture_meV_per_atom": -4}, "notes_on_the_results": {"notes": ["Through its 3 O and 5 Br, Sr shares faces with 2 Sr, edges with 3 Pb, and corners with 4 Sr and 4 Pb. Through its 3 O and 3 Br, Pb shares edges with 3 Sr and 2 Pb, and corners with 4 Sr and 4 Pb (Pb–Br–Pb 135°).", "The formation energy is relative to fcc Sr (ferromagnetic in r²SCAN, unlike the real metal; the moments lower that metal by about 8 meV per Sr atom), fcc Pb, O₂ molecules, H₂ molecules and solid Br₂.", "No moments survive from a start with parallel spins.", "The band gap is indirect, from the zone-boundary point k = (1, 0, 0) to a point near k = (0.98, 0, −0.21). At their nearest, the two edges' k-points lie 0.21 Å⁻¹ apart. The least direct gap lies at the zone-boundary point k = (1, 0, 0). Here k is in the reciprocal axes of the conventional cell."]}, "run_times": {"relaxation_and_ground_state": ["The learned potential PET-MAD, first guess at the structure, which DFT may not use (8 atoms): 12 s on 4 vCPUs (Intel Xeon).", "r²SCAN single point, 2 runs (8 atoms): 8 s (45 k-points) and 11 s (60 k-points, spin-polarised) on 4 vCPUs (AMD EPYC).", "r²SCAN relaxation (8 atoms, 60 k-points, 7 steps): 17 s on 4 vCPUs (AMD EPYC).", "r²SCAN relaxation (8 atoms, 240 k-points, 2 steps): 8 s on 16 vCPUs (Intel Xeon).", "r²SCAN single point with band energies, 2 runs (8 atoms, 60 k-points): 8 s (bands at 16 k-points) and 9 s (bands at 107 k-points) on 4 vCPUs (AMD EPYC).", "r²SCAN+SOC single point with band energies (8 atoms, 45 k-points, bands at 10 k-points): 9 s on 4 vCPUs (AMD EPYC).", "r²SCAN+SOC single point with band energies (8 atoms, 45 k-points, with a search for the band edges over many further k-points): 10 s on 16 vCPUs (Intel Xeon).", "Together these used 9.7 vCPU-minutes."]}}